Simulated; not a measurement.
{"formula": "BaSr2Al9", "space_group": "R-3m", "property": "plasma frequency and Fermi velocity", "method": {"name": "r²SCAN", "program": "The DFT code and BoltzTraP2 26.3.1", "known_error": "In our tests on 28 metals, its plasma frequencies missed the measured ones by 13% in the median and were mostly too high, most of all in the magnets Fe and FeSn, at 1.7 and 2.6 times the measured."}, "notes": ["BoltzTraP2 interpolated the bands from 1513 irreducible k-points. The sums over the Fermi surface are at 300 K, without spin–orbit coupling. The plasma frequency is Drude's, unscreened. All electrons are taken to have one mean free path λ, which isn't calculated. Correlations that make electrons heavier are left out."], "structure": {"cell": {"a": 5.896, "c": 26.973}, "sites": [["Ba", "3a", 0, 0, 0], ["Sr", "6c", 0, 0, 0.1418], ["Al", "3b", 0, 0, 0.5], ["Al", "6c", 0, 0, 0.3356], ["Al", "18h", 0.163, 0.837, 0.2523]], "relaxed_in": "r²SCAN", "starting_structure": "a calculated one from the Alexandria database"}, "values": {"plasma_frequency_eV": 3.83, "rms_fermi_velocity_1e5_m_per_s": 5.21, "resistivity_times_mean_free_path_1e-16_ohm_m2": 19.4, "lowest_plasma_frequency_eV": 3.82, "highest_plasma_frequency_eV": 3.85, "resistivity_times_mean_free_path_along_best_axis_1e-16_ohm_m2": 18.8, "resistivity_times_mean_free_path_along_worst_axis_1e-16_ohm_m2": 19.7}, "ground_state": {"method": "r²SCAN", "program": "dft", "energy_above_hull_meV_per_atom": 52, "magnetic_order": "none"}, "notes_on_the_results": {"notes": ["The plasma frequency is 3.82 eV in the ab plane and 3.85 along c, with a root mean square of 3.83. On their own k-mesh, these sums have 0.47 states per eV and atom at the Fermi level.", "The resistivity times λ is 19.7 × 10⁻¹⁶ Ω m² in the ab plane and 18.8 along c, with a harmonic mean of 19.4."]}, "run_times": {"this_property": ["r²SCAN single point with band energies (12 atoms, 196 k-points, bands at 35 k-points): 14 s on 4 vCPUs (AMD EPYC).", "r²SCAN single point with band energies, 8 runs (12 atoms, 196 k-points): from 9 s (bands at 98 k-points) to 27 s (bands at 1,513 k-points) on 16 vCPUs (AMD EPYC), summing to 1.8 min.", "BoltzTraP2, band interpolation and Boltzmann transport, 5 runs (12 atoms, 7 bands): from 5 s (35 irreducible k-points) to 18 s (1,513 irreducible k-points) on 4 vCPUs (AMD EPYC), summing to 42 s.", "Together these used 32 vCPU-minutes."]}}